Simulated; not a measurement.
{"formula": "CaRhAl5", "space_group": "P4/mmm", "property": "Bader charges", "method": {"name": "r²SCAN, with Bader's analysis of the density", "program": "our DFT code", "known_error": "In our tests on over 100 crystals, our DFT code's and VASP's mean charges of an element differed by 0.01 e in the median, and by about 0.3 e at most, in perchlorates, where our DFT code's match a calculation with all the electrons."}, "notes": ["Sites are numbered by element in the order of the structure's list, and are given only where an element's atoms differ by 0.05 e or more.", "A Bader charge is not an oxidation state: in a salt it's usually smaller, and in an alloy it also counts how the atoms share the space.", "Our own script averages the atoms' charges, and gives any maximum of the density on a bond between two like atoms of a non-metal or metalloid to those atoms.", "Electrons between the atoms, as in an electride, count as an atom's unless the density has a maximum there."], "values": {"mean_charges_e": {"Ca": 1.16, "Rh": -4.35, "Al": 0.64}, "charges_of_unlike_sites_e": {"Al1": -0.63, "Al2": 0.95}, "mean_basin_volumes_Å3": {"Ca": 12.5, "Rh": 37.4, "Al": 15.3}}, "structure": {"cell": {"a": 4.291, "c": 6.878}, "sites": [["Ca", "1a", 0, 0, 0], ["Rh", "1b", 0, 0, 0.5], ["Al", "1c", 0.5, 0.5, 0], ["Al", "4i", 0, 0.5, 0.3049]], "relaxed_in": "r²SCAN", "starting_structure": "a calculated one from the Alexandria database"}, "ground_state": {"method": "r²SCAN", "program": "our DFT code", "energy_above_hull_meV_per_atom": 89, "magnetic_order": "none"}, "run_times": {"this_property": ["Our DFT code, r²SCAN single point with Bader charges (7 atoms, 640 k-points): 12 s on 4 vCPUs (AMD EPYC)."]}}